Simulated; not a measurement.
{"formula": "WSb2O6", "space_group": "P-1", "property": "band gap under pressure", "method": {"name": "r²SCAN, from cells of slightly less and more volume with the shape and atoms relaxed, at 0 K", "program": "dft", "known_error": "In our tests of r²SCAN on nine mostly stiff crystals without moments, the gap's dE/d ln V was on average 1.0 eV from the measured one and its dE/dP 7 meV per GPa, though a soft crystal's error per GPa can be many times that."}, "notes": ["The slopes leave out spin–orbit coupling, which can change them.", "The remaining notes are on the crystal's structure and ground state.", "The gap in r²SCAN is typically 20 to 30% too narrow, by our tests."], "structure": {"cell": {"a": 7.471, "b": 7.501, "c": 10.252, "alpha": 70.81, "beta": 71.17, "gamma": 83.31}, "sites": [["W", "2i", 0.2277, 0.2714, 0.0107], ["W", "2i", 0.2681, 0.7734, -0.0002], ["Sb", "2i", 0.0683, 0.1255, 0.671], ["Sb", "2i", 0.1279, 0.5683, 0.6682], ["Sb", "2i", 0.3787, 0.9235, 0.3335], ["Sb", "2i", 0.425, 0.374, 0.3319], ["O", "2i", 0.0246, 0.7439, 0.9432], ["O", "2i", 0.0895, 0.7337, 0.1866], ["O", "2i", 0.1241, 0.8023, 0.434], ["O", "2i", 0.1942, 0.3774, 0.5635], ["O", "2i", 0.2424, 0.0895, 0.1852], ["O", "2i", 0.2504, 0.4747, 0.0599], ["O", "2i", 0.2453, 0.0253, 0.9435], ["O", "2i", 0.2659, 0.4031, 0.813], ["O", "2i", 0.3079, 0.1173, 0.4354], ["O", "2i", 0.3833, 0.69, 0.5626], ["O", "2i", 0.4011, 0.7576, 0.8147], ["O", "2i", 0.4749, 0.7541, 0.0577]], "relaxed_in": "r²SCAN", "starting_structure": "a calculated one from the Materials Cloud three-dimensional crystals database, as copied in the data set Massive Atomic Diversity"}, "values": {"gap_slope_with_pressure_meV_per_GPa": -76.9, "gap_slope_with_log_volume_eV": 4.15, "least_direct_gap_slope_with_log_volume_eV": 4.12, "hydrostatic_bulk_modulus_GPa": 54.0}, "ground_state": {"method": "r²SCAN", "program": "dft", "energy_above_hull_meV_per_atom": 0, "band_gap_eV": 1.82, "band_gap_with_spin_orbit_eV": 1.8, "magnetic_order": "none"}, "notes_on_the_results": {"notes": ["With 2% less and more volume (steps of 0.02 in ln V), and the shape and atoms relaxed, the pressure changes by +1.15 and −1.01 GPa, which is a bulk modulus of 54.0 GPa. Each 1% of volume changes a by 0.37%, b by 0.35% and c by 0.26%, and the angles too.", "The r²SCAN gap changes by −81 meV when squeezed and by +85 meV when stretched, so dE/d ln V is 4.15 eV and dE/dP is −76.9 meV per GPa.", "The least direct gap changes by −80 meV when squeezed and by +85 meV when stretched, so its dE/d ln V is 4.12 eV and its dE/dP is −76.4 meV per GPa."]}, "run_times": {"this_property": ["r²SCAN relaxation in a fixed cell, 9 runs (36 atoms, 84 k-points): from 56 s (4 steps) to 2.1 min (7 steps) on 16 vCPUs (AMD EPYC), summing to 14 min.", "r²SCAN single point with band energies, 3 runs (36 atoms, 18 k-points, bands at 80 k-points): 31 to 38 s each on 16 vCPUs (AMD EPYC), summing to 1.7 min.", "Together these used 4.1 vCPU-hours."]}}